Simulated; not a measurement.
{"formula": "NaAgUSe3", "space_group": "Cmcm", "property": "altermagnetism and spin splitting", "method": {"name": "r²SCAN+rVV10", "program": "dft", "known_error": "Its classing of a given order agreed with a second analysis for all 137 antiferromagnets in our tests, so it is as sure as the calculated order and structure."}, "notes": ["In the calculated order, spins are opposed in all of the U–U pairs at 4.18 Å and in none at 5.40 Å. The real crystal's pattern can be another.", "The values leave out spin–orbit coupling.", "The remaining notes are on the crystal's structure and ground state.", "A partly filled 5f shell has several states in r²SCAN, and a calculation can end in one that is up to 0.1 eV per atom above the lowest, with another gap and another ranking of the magnetic orders.", "The moments on uranium are the spins alone, without the orbital moment, which opposes the spin and is usually as large or larger. The real moments on uranium, and their order, may be quite different, or they may vanish.", "r²SCAN puts the filled 5f levels of uranium too high and the empty ones too low, so the real gap may be much wider than r²SCAN's.", "r²SCAN+rVV10 can choose the wrong magnetic order, or give one to a crystal that really has none."], "caution": "The crystal's structure or ground state is in some doubt; see the notes after the results.", "values": {"is_altermagnet": false, "largest_spin_moment_within_a_sphere_μB": 2.0, "best_other_order_less_best_altermagnet_meV_per_magnetic_atom": -15}, "structure": {"cell": {"a": 4.185, "b": 13.396, "c": 10.801}, "sites": [["Na", "4c", 0, 0.2485, 0.25], ["Ag", "4c", 0, 0.5346, 0.25], ["U", "4a", 0, 0, 0], ["Se", "4c", 0, 0.9142, 0.25], ["Se", "8f", 0, 0.3606, 0.5507]], "relaxed_in": "r²SCAN+rVV10", "starting_structure": "a calculated one from the Open Quantum Materials Database"}, "ground_state": {"method": "r²SCAN+rVV10", "program": "dft", "energy_above_hull_meV_per_atom": 14, "magnetic_order": "antiferromagnetic"}, "notes_on_the_results": {"notes": ["It isn't an altermagnet, since a translation takes one spin's atoms to the other's, which makes the two spins' bands the same at every k-point. Of the orders that were searched, the best altermagnet lies 15 meV per U higher. That compares the best order of each sort on the structure and k-points of the search's rougher runs, and so leaves out what each gains by relaxing.", "The remaining notes are on the crystal's structure and ground state.", "In its magnetic order, a distortion strains the crystal by up to 0.3% and shifts atoms by up to 0.01 Å, which is averaged out in the structure that is given."]}}